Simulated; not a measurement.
{"formula": "Cs2Li2CeS4", "space_group": "C2/m", "property": "spin–orbit splittings at the band edges", "method": {"name": "r²SCAN with spin–orbit coupling", "program": "dft", "known_error": "In our tests on 11 semiconductors with no atom heavier than tellurium, r²SCAN's split-off energies were typically 5% under the measured ones (in Carrier and Wei, arXiv:cond-mat/0403409), while its gaps are usually too narrow, and its spin splittings have had only one test against measurement (Sakano et al., arXiv:1205.3005)."}, "notes": ["The bands, and so the gap, were made self-consistent with spin–orbit coupling, with no atom moved.", "The crystal has an inversion, which with time reversal keeps every level twofold, so no band's spins are split.", "Coordinates of k are in the reciprocal axes of the conventional cell.", "The remaining notes are on the crystal's structure and ground state.", "r²SCAN leaves the 4f electron of trivalent Ce at the Fermi level, which can make an insulator a metal. A partly filled 4f shell has several states in r²SCAN, and a calculation can end in one that is up to 0.1 eV per atom above the lowest.", "The gap in r²SCAN+rVV10 is typically 20 to 30% too narrow, by our tests."], "caution": "The crystal's structure or ground state is in some doubt; see the notes after the results.", "values": {"r²SCAN_gap_without_the_coupling_eV": 1.18, "r²SCAN_gap_with_the_coupling_eV": 1.07, "valence_top_at": "zone-boundary point k = (1, 0, −0.5)", "conduction_bottom_at": "zone-boundary point k = (0.5, 0.5, 0)", "valence_spin_splitting_meV": 0, "valence_spin_splitting_coefficient_α_eV_Å": 0, "conduction_spin_splitting_meV": 0, "conduction_spin_splitting_coefficient_α_eV_Å": 0}, "structure": {"cell": {"a": 15.05, "b": 4.179, "c": 7.878, "beta": 108.66}, "sites": [["Cs", "4i", 0.1404, 0, 0.5626], ["Li", "4i", 0.3194, 0, 0.014], ["Ce", "2a", 0, 0, 0], ["S", "4i", 0.1897, 0, 0.145], ["S", "4i", 0.4818, 0, 0.2171]], "relaxed_in": "r²SCAN+rVV10", "starting_structure": "a calculated one from the Alexandria database"}, "ground_state": {"method": "r²SCAN+rVV10", "program": "dft", "energy_above_hull_meV_per_atom": 0, "magnetic_order": "none"}, "notes_on_the_results": {"notes": ["Without the coupling, neither edge is a threefold level that lies clear of the other bands, so no split-off energy is given.", "The remaining notes are on the crystal's structure and ground state.", "Its Ce comes out tetravalent, with no moment, which is doubtful in a compound without N, O, F or Cl: in our tests Ce was trivalent in all 30 such compounds that had a gap and a measured structure, though most of their formulas ask for that. So the real crystal, if it exists, may have moments on Ce, and then a narrower gap or none, whatever the method's usual error."]}, "run_times": {"this_property": ["r²SCAN single point, 2 runs (9 atoms): 10 s (48 k-points) and 13 s (200 k-points) on 4 vCPUs.", "r²SCAN single point with band energies, 2 runs (9 atoms, 48 k-points): 7 s (bands at 10 k-points) and 14 s (bands at 89 k-points) on 4 vCPUs (AMD EPYC).", "r²SCAN+SOC single point with band energies (9 atoms, 48 k-points, with a search for the band edges over many further k-points): 9 s on 16 vCPUs (AMD EPYC).", "Together these used 5.3 vCPU-minutes."]}}